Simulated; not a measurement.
{"formula": "La2Pd4Cu3", "space_group": "Cmce", "property": "orbital make-up of the electronic states", "method": {"name": "r²SCAN, with Löwdin's projections of the states", "program": "our DFT code", "known_error": "In our tests on 61 crystals, our DFT code and VASP agreed within 0.05 eV on a centre and 1 point on a share nine times in ten, but another choice of orbitals often changes a share by 10 to 60% of itself, and typically moves a centre by 0.1 eV, or by 0.3 for an early metal's d and 0.7 for a metal's p."}, "notes": ["Our DFT code projects the states on free atoms' orbitals, made orthogonal by Löwdin's method, and our own script averages over energy, so counts and shares are approximate.", "A shell's centre is the mean energy of the middle 80% of its filled states, over all its element's atoms, and its marks are the means around their 10% and 90% points. Its count includes its share of the bonds, so a formally empty shell has one too.", "Energies are from the Fermi level, and states are counted down to −12 eV, or −17 for La 5d. A shell may have gaps between its marks, so its centre is a mean and needn't be a level. Weight in a distant band can pull a mark far out, and the centre too.", "Densities of states are of both spins, and are converged to about 5%, except beside narrow peaks and in dips. Those at the Fermi level are averaged over about 0.1 eV, so beside a steep edge they take in its tail.", "The rest of the states lies in shells that aren't named, such as most elements' outer s, or in no orbital, as between the atoms. Most metals' empty p shells aren't projected on, so their neighbours' counts and shares take in part of that weight.", "The d shell of La is wide enough to take in part of the neighbours' states, so its weight in the filled states and at the Fermi level can be too high.", "The f shell of La is empty in the free atom, so its count is mixed in from other states, and its weight in the filled states and at the Fermi level depends much on the projection."], "structure": {"cell": {"a": 5.505, "b": 15.27, "c": 7.69}, "sites": [["La", "8f", 0, 0.1142, 0.4204], ["Pd", "8e", 0.25, 0.4367, 0.25], ["Pd", "8f", 0, 0.1737, 0.0156], ["Cu", "4a", 0, 0, 0], ["Cu", "8e", 0.25, 0.267, 0.25]], "relaxed_in": "r²SCAN", "starting_structure": "a calculated one from the Alexandria database"}, "values": {"filled_shells": {"La 5d": {"electrons_per_atom": 2.2, "centre_eV": -2.92, "lower_mark_eV": -5.0, "upper_mark_eV": -0.5}, "La 4f": {"electrons_per_atom": 0.2, "centre_eV": -2.51, "lower_mark_eV": -4.3, "upper_mark_eV": -0.6}, "Pd 4d": {"electrons_per_atom": 9.3, "centre_eV": -3.2, "lower_mark_eV": -4.6, "upper_mark_eV": -1.6}, "Cu 3d": {"electrons_per_atom": 9.7, "centre_eV": -2.71, "lower_mark_eV": -4.0, "upper_mark_eV": -1.7}}, "states_at_the_fermi_level_per_eV_per_atom": 0.38, "mean_states_per_eV_per_atom_in_ranges_from_the_fermi_level": {"−1.5 to 0 eV": 0.51, "−0.3 to 0 eV": 0.33, "0 to 0.3 eV": 0.45, "0 to 1.5 eV": 0.55}, "shares_at_the_fermi_level_percent": {"La 5d": 37, "Pd 4d": 14, "Cu 3d": 8, "La 4f": 3, "the rest": 39}, "states_at_the_fermi_level_per_eV_per_atom_of_its_element": {"La 5d": 0.64, "La 4f": 0.049, "Pd 4d": 0.12, "Cu 3d": 0.088}}, "ground_state": {"method": "r²SCAN", "program": "our DFT code", "energy_above_hull_meV_per_atom": 59, "magnetic_order": "none"}, "notes_on_the_results": {"notes": ["Within 1.5 eV of the Fermi level the density of states, per eV and atom and averaged over about 0.1 eV, is highest (1.31) at the lower end of that range. Within 1.5 eV of the Fermi level it is lowest (0.25) at −0.35 eV."]}, "run_times": {"this_property": ["Our DFT code, r²SCAN single point with density of states (18 atoms, 245 k-points, 1,521-point k-mesh for the density of states): 2.2 min on 16 vCPUs (Intel Xeon)."]}}